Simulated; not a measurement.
{"formula": "Cr2CoNi", "space_group": "Pmmm", "property": "plasma frequency and Fermi velocity", "method": {"name": "r²SCAN", "program": "The DFT code and BoltzTraP2 26.3.1", "known_error": "In our tests on 28 metals, its plasma frequencies missed the measured ones by 13% in the median and were mostly too high, most of all in the magnets Fe and FeSn, at 1.7 and 2.6 times the measured."}, "notes": ["BoltzTraP2 interpolated the bands from 360 irreducible k-points. The sums over the Fermi surface are at 300 K, without spin–orbit coupling. The plasma frequency is Drude's, unscreened. All electrons are taken to have one mean free path λ, which isn't calculated. Correlations that make electrons heavier are left out.", "These are the figures of the magnetic order that is given, and can change much with that order.", "The remaining notes are on the crystal's structure and ground state.", "r²SCAN puts the magnetic metals Cr, Fe and Co too low in energy beside many of their compounds, so one that has been made can seem unstable, most of all where that element is among its competing phases.", "r²SCAN can give a metal moments that are too large, or that the real one lacks, and can choose the wrong order."], "values": {"plasma_frequency_eV": 3.6, "rms_fermi_velocity_1e5_m_per_s": 2.37, "resistivity_times_mean_free_path_1e-16_ohm_m2": 9.89, "lowest_plasma_frequency_eV": 3.31, "highest_plasma_frequency_eV": 4.04, "resistivity_times_mean_free_path_along_best_axis_1e-16_ohm_m2": 7.72, "resistivity_times_mean_free_path_along_worst_axis_1e-16_ohm_m2": 11.7}, "structure": {"cell": {"a": 2.499, "b": 3.66, "c": 5.006}, "sites": [["Cr", "2q", 0, 0, 0.2465], ["Co", "1f", 0.5, 0.5, 0], ["Ni", "1h", 0.5, 0.5, 0.5]], "relaxed_in": "r²SCAN", "starting_structure": "a calculated one from the Alexandria database"}, "ground_state": {"method": "r²SCAN", "program": "dft", "energy_above_hull_meV_per_atom": 142, "magnetic_order": "antiferromagnetic"}, "notes_on_the_results": {"notes": ["The plasma frequency is 4.04 eV along b, 3.42 along a and 3.31 along c, with a root mean square of 3.60. On their own k-mesh, these sums have 1.01 states per eV and atom at the Fermi level.", "The resistivity times λ is 7.72 × 10⁻¹⁶ Ω m² along b, 11.3 along a and 11.7 along c, with a harmonic mean of 9.89."]}, "run_times": {"this_property": ["r²SCAN single point with band energies, 3 runs (8 atoms, 882 k-points, spin-polarised): from 20 s (bands at 144 k-points) to 30 s (bands at 320 k-points) on 16 vCPUs (Intel Xeon), summing to 72 s.", "BoltzTraP2, band interpolation and Boltzmann transport, 2 runs (8 atoms, 18 bands): 7 s (144 irreducible k-points) and 7 s (360 irreducible k-points) on 4 vCPUs (AMD EPYC).", "Together these used 20 vCPU-minutes."]}}